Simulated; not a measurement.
{"formula": "Sr3La2UAs6", "space_group": "C2/m", "property": "band gap", "method": {"name": "HSE06, without phonons or spin–orbit coupling, but for the values that name the coupling", "program": "dft", "known_error": "In our three tests on gaps that end in an empty f level, HSE06 without spin–orbit coupling lay 0 to 1.1 eV above the measured optical gap."}, "notes": ["The change that spin–orbit coupling makes to the gap is from HSE06 made self-consistent with it.", "Coordinates of k are in the reciprocal axes of the conventional cell."], "values": {"band_gap_eV": 1.19, "gap_type": "direct", "valence_top_at": "zone-boundary point k = (0, 1, 0.5)", "conduction_bottom_at": "zone-boundary point k = (0, 1, 0.5)", "least_direct_gap_eV": 1.19, "band_gap_with_spin_orbit_eV": 0.99, "gap_type_with_spin_orbit": "indirect", "least_direct_gap_with_spin_orbit_eV": 1.04}, "structure": {"cell": {"a": 7.52, "b": 13.011, "c": 7.545, "beta": 109.52}, "sites": [["Sr", "2a", 0, 0, 0], ["Sr", "4g", 0, 0.3291, 0], ["La", "4h", 0, 0.166, 0.5], ["U", "2d", 0, 0.5, 0.5], ["As", "4i", 0.2686, 0, 0.7218], ["As", "8j", 0.2284, 0.3459, 0.7238]], "relaxed_in": "r²SCAN+rVV10", "starting_structure": "a calculated one from the Alexandria database"}, "ground_state": {"method": "r²SCAN+rVV10", "program": "dft", "energy_above_hull_meV_per_atom": 40, "band_gap_eV": 0.64, "band_gap_with_spin_orbit_eV": 0.52, "magnetic_order": "none"}, "notes_on_the_results": {"notes": ["The coupling changes the ground state's gap by at most a third, and on average narrows its direct gaps by under a third of the least one, so the bands are taken not to be inverted by it."]}, "run_times": {"this_property": ["HSE06 single point with band energies, 3 runs (12 atoms): from 2.2 min (18 k-points, bands at 5 k-points) to 3.2 min (36 k-points, bands at 4 k-points) on 16 vCPUs (Intel Xeon), summing to 8.4 min.", "HSE06+SOC single point with band energies (12 atoms, 3×3×3 k-mesh, bands at 2 k-points): 18 min on 32 vCPUs (Intel Xeon).", "Together these used 12 vCPU-hours."]}}